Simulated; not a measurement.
{"formula": "Ag3SF", "space_group": "R3", "property": "Seebeck coefficient against doping and temperature", "of": {"carriers": "holes"}, "method": {"name": "Boltzmann equation at a constant relaxation time, on r²SCAN's bands with spin–orbit coupling", "program": "The DFT code and BoltzTraP2 26.3.1", "known_error": "In our tests on 18 doped crystals with gaps under 1 eV in r²SCAN, it missed 76 measured coefficients by 24 μV/K in the median, and nine in ten by under 100."}, "notes": ["BoltzTraP2 interpolated the bands from 301 k-points that symmetry leaves distinct, and misses further points near the edges by about 1 meV.", "Each mass is that of one parabolic band with as many holes and the same conductivity or Seebeck coefficient. Those are of the holes alone, and count the undoped crystal's own among them.", "The values without an axis are for grains of all orientations side by side.", "While one sign of carrier conducts, the coefficient depends on how the relaxation time changes with energy, and not on its length. The second set of values has scattering in proportion to the density of states, which in doped crystals missed measurements by more, nearly always falling short, and sometimes had the wrong sign.", "Doping only moves the Fermi level in the static crystal's bands, which is crude at 10²¹ per cm³. Phonon drag and polarons are left out, and whether the crystal can be so doped or so heated isn't calculated.", "The remaining notes are on the crystal's structure and ground state.", "r²SCAN puts Cu's and Ag's filled d levels too high, so such a compound's gap is typically 0.6 to 1.1 eV too narrow, and can close."], "caution": "Some of these results are doubtful; see the notes after them.", "values": {"net_doping_per_cm3": [1e+18, 1e+19, 1e+20, 1e+21], "seebeck_coefficient_microvolt_per_K": {"300 K": [638, 440, 246, 91], "600 K": [642, 531, 335, 155], "900 K": [-146, 414, 381, 192]}, "seebeck_coefficient_with_scattering_by_density_of_states_microvolt_per_K": {"300 K": [597, 400, 209, 41], "600 K": [-245, 450, 279, 97], "900 K": [-383, -345, 272, 137]}, "seebeck_coefficient_by_axis_microvolt_per_K": {"a": {"300 K": [637, 439, 245, 92], "600 K": [625, 530, 335, 154], "900 K": [-188, 384, 379, 190]}, "c": {"300 K": [640, 442, 247, 91], "600 K": [665, 532, 336, 156], "900 K": [-68, 456, 385, 196]}}, "conductivity_over_relaxation_time_1e18_per_ohm_m_s": {"300 K": [0.02, 0.2, 2.0, 19], "600 K": [0.02, 0.19, 1.9, 18], "900 K": [0.16, 0.2, 1.7, 16]}, "conductivity_over_relaxation_time_by_axis_1e18_per_ohm_m_s": {"a": {"300 K": [0.018, 0.17, 1.7, 16], "600 K": [0.017, 0.16, 1.6, 15], "900 K": [0.15, 0.18, 1.4, 13]}, "c": {"300 K": [0.026, 0.26, 2.6, 25], "600 K": [0.026, 0.24, 2.4, 23], "900 K": [0.17, 0.25, 2.2, 21]}}, "undoped_seebeck_coefficient_microvolt_per_K": {"600 K": -327, "900 K": -224}, "undoped_seebeck_coefficient_with_scattering_by_density_of_states_microvolt_per_K": {"600 K": -551, "900 K": -366}, "undoped_seebeck_coefficient_by_axis_microvolt_per_K": {"a": {"600 K": -368, "900 K": -256}, "c": {"600 K": -248, "900 K": -164}}, "undoped_conductivity_over_relaxation_time_1e18_per_ohm_m_s": {"600 K": 0.012, "900 K": 0.18}, "undoped_conductivity_over_relaxation_time_by_axis_1e18_per_ohm_m_s": {"a": {"600 K": 0.012, "900 K": 0.18}, "c": {"600 K": 0.012, "900 K": 0.18}}, "undoped_carriers_of_each_sign_per_cm3": {"600 K": 1.2e+17, "900 K": 2e+18}, "fermi_level_below_the_valence_band_top_eV": {"300 K": [-0.13, -0.07, 0.0, 0.11], "600 K": [-0.31, -0.19, -0.07, 0.08], "900 K": [-0.45, -0.34, -0.16, 0.04]}, "conductivity_mass_in_electron_masses": {"300 K": [1.4, 1.4, 1.4, 1.5], "600 K": [1.5, 1.5, 1.5, 1.6], "900 K": [1.7, 1.7, 1.7, 1.8]}, "seebeck_mass_in_electron_masses": {"300 K": [3.1, 3.1, 3.0, 3.2], "600 K": [3.1, 3.1, 3.1, 3.2], "900 K": [3.0, 3.0, 3.0, 3.0]}, "highest_power_factor_over_relaxation_time_1e10_W_per_m_K2_s": {"300 K": 16, "600 K": 42, "900 K": 58}, "doping_at_that_power_factor_per_cm3": {"300 K": 1e+21, "600 K": 1e+21, "900 K": 1e+21}, "seebeck_coefficient_at_that_power_factor_microvolt_per_K": {"300 K": 91, "600 K": 155, "900 K": 192}, "with_a_coefficient_of_at_least_100_microvolt_per_K": {"highest_power_factor_over_relaxation_time_1e10_W_per_m_K2_s": {"300 K": 16}, "doping_at_that_power_factor_per_cm3": {"300 K": 8e+20}, "seebeck_coefficient_at_that_power_factor_microvolt_per_K": {"300 K": 101}}, "gap_of_these_bands_eV": 0.67}, "structure": {"cell": {"a": 6.124, "c": 8.911}, "sites": [["Ag", "9b", 0.0073, 0.2827, 0], ["S", "3a", 0, 0, 0.2002], ["F", "3a", 0, 0, 0.6123]], "relaxed_in": "r²SCAN", "starting_structure": "a calculated one, made by putting other elements into a structure from the Materials Project or the Crystallography Open Database and relaxing it with the learned potential PET-OMat"}, "ground_state": {"method": "r²SCAN", "program": "dft", "energy_above_hull_meV_per_atom": 27, "magnetic_order": "none"}, "notes_on_the_results": {"notes": ["The undoped crystal's own electrons and holes change the coefficient by 10 μV/K or more up to 10¹⁸ per cm³ at 600 K and up to 10¹⁹ at 900 K, and the second set's often at heavier doping and lower temperature too. Those values, of which some even have their sign reversed, hang on the gap, and on giving electrons and holes the same relaxation time. r²SCAN usually makes a gap too narrow. HSE06 gives these bands a gap of 1.43 eV.", "The bands have a gap of 0.67 eV, against a gap of 0.73 eV without spin–orbit coupling.", "Within 0.3 eV of their top, the valence bands have maxima at a point near k = (0.21, 0, 0.46) (6 valleys, in one spin–orbit branch) and at a point near k = (0.21, 0, 0.46) (2 valleys, in one spin–orbit branch, 0.12 eV lower). Here k is in the reciprocal axes of the conventional cell. Valleys with a barrier of under 15 meV between them count as one. Where the coupling parts the spins, a valley that is named for a point may lie beside it.", "The undoped values hang on the gap, and the coefficient above all on the assumption that electrons and holes have the same relaxation time. At 300 K the gap is too wide for the sums to give them.", "The highest power factor is sought among the dopings of 10¹⁷ to 10²¹ per cm³ that give the coefficient the carriers' own sign, and leave the Fermi level within 0.5 eV of the gap. At 300, 600 and 900 K it is still rising at one of those limits. At 300 K its coefficient is under 100 μV/K in size, so the carriers' own conduction of heat would leave a poor thermoelectric.", "The remaining notes are on the crystal's structure and ground state.", "The crystal's relaxation moved far from the starting structure.", "Another structure of this formula, one from Alexandria in space group P2_1/c, lies 20 meV per atom below the crystal."]}, "run_times": {"this_property": ["r²SCAN+SOC single point with band energies, 3 runs (5 atoms, 200 k-points): from 10 s (bands at 72 k-points) to 18 s (bands at 187 k-points) on 16 vCPUs, summing to 42 s.", "BoltzTraP2, band interpolation and Boltzmann transport (5 atoms, 8 bands, 301 irreducible k-points): 11 s on 4 vCPUs (AMD EPYC).", "BoltzTraP2, band interpolation and search for valleys (5 atoms, 8 bands, 301 irreducible k-points): 6 s on 4 vCPUs (AMD EPYC).", "Together these used 12 vCPU-minutes."]}}